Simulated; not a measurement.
{"formula": "Cs4Pm3TbSe8", "space_group": "R-3m", "property": "refractive index and optical absorption", "method": {"name": "r²SCAN+rVV10 by independent particles, moved to HSE06's gap, without excitons, local fields, phonons or spin–orbit coupling", "program": "our DFT code", "known_error": "We have no test with 4f electrons held in the core, and in our tests on 54 other crystals with direct gaps over 1.2 eV, it missed the refractive index measured below the gap by 3% on average."}, "notes": ["The 4f electrons of Pm and Tb are held in the core, so every transition from or to them is missing, and the real crystal can absorb light below these onsets.", "The onsets share the error of HSE06's gap. In our tests on six semiconductors with 4f electrons in the core, HSE06's gap was narrower than the measured one, mostly an edge of absorption, by 0.35 eV on average and by up to 0.6.", "The remaining notes are on the crystal's structure and ground state.", "Pm and Tb are calculated as trivalent, with their 4f electrons held in the core, so those moments and levels are left out. Their PAW files are pslibrary's, regenerated with an added f projector that was set by agreement with VASP.", "The gap in r²SCAN+rVV10 is usually too narrow, but the 4f levels that are left out, above all Pr's and Tb's, can really lie inside a wide gap, and make the real one narrower still."], "values": {"refractive_index_at_long_wavelengths": 2.29, "electronic_permittivity": 5.26, "refractive_index_at_589_nm": 2.45, "refractive_index_at_589_nm_by_polarisation": {"across c": 2.5, "along c": 2.37}, "birefringence_at_long_wavelengths": 0.086, "birefringence_at_589_nm": 0.124, "abbe_number": null, "onset_of_direct_absorption_at_1_per_μm_eV": 3.1, "onset_above_band_gap_eV": 0.56, "onset_of_direct_absorption_at_10_per_μm_eV": 3.23, "direct_absorption_at_589_nm_per_μm": 0, "efficiency_of_an_ideal_solar_cell_0.5_μm_thick_by_direct_absorption_percent": 3.0}, "structure": {"cell": {"a": 8.588, "c": 25.005}, "sites": [["Cs", "3a", 0, 0, 0], ["Cs", "9e", 0.5, 0, 0], ["Pm", "9d", 0.5, 0, 0.5], ["Tb", "3b", 0, 0, 0.5], ["Se", "6c", 0, 0, 0.2306], ["Se", "18h", 0.1641, 0.8359, 0.5632]], "relaxed_in": "r²SCAN+rVV10", "starting_structure": "a calculated one from the Alexandria database"}, "ground_state": {"method": "r²SCAN+rVV10", "program": "our DFT code", "energy_above_hull_meV_per_atom": 2, "magnetic_order_without_4f_moments": "none"}, "notes_on_the_results": {"notes": ["Every transition is moved up by 0.48 eV, which makes the least direct gap 2.54 eV, as in HSE06. That is also its band gap. The calculated cell is nearly 4 copies of a smaller one, whose bands it folds together, so the least direct gap here may be an indirect gap of that smaller cell.", "The transition across r²SCAN+rVV10's least direct gap, at Γ in this cell's folded zone, is forbidden or nearly so: its Kane energy 2|p|²/m is under 0.01 eV. The first transition at that point whose mean Kane energy is 1 eV or more lies 0.56 eV higher.", "Direct absorption that is under 1 per μm, but can still matter in a thick piece, begins at the least direct gap of 2.54 eV.", "The polarisations' onsets lie close together: their spread, from where one reaches 1 per μm to where all do, is 0.01 eV.", "Up to 10 eV, the mean ε₂, smoothed by 0.1 eV, has peaks of 7.1 at 3.9 eV and 9.3 at 6.9 eV.", "The mean index rises by 0.1538 from 656 to 486 nm, for an Abbe number of 9.5, which doesn't count, since the crystal absorbs at or near those wavelengths.", "Sunlight (AM1.5G) offers 5.7 mA/cm² above the band gap of 2.54 eV, of which a film 500 nm thick on a mirror, with no reflection at its front, absorbs 1.5. With only the radiative loss of a perfect absorber with that gap, a film's efficiency would be 3.0%."]}, "run_times": {"this_property": ["Our DFT code, HSE06 single point with band energies (16 atoms, 25 k-points, bands at 2 k-points): 3.1 min on 16 vCPUs (Intel Xeon).", "Our DFT code, r²SCAN+rVV10 single point with independent-particle optics (16 atoms, 50 k-points, 216 bands, k·p interpolation between the k-points): 73 s on 4 vCPUs (AMD EPYC).", "Our DFT code, r²SCAN+rVV10 single point with independent-particle optics (16 atoms, 50 k-points, 1 k-point for the optics, 52 empty bands): 31 s on 4 vCPUs (AMD EPYC).", "Together these used 56 vCPU-minutes."]}}